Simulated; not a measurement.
{"formula": "RaSnO3", "space_group": "Pm-3m", "property": "relaxed structure and formation energy", "method": {"name": "r²SCAN", "program": "dft", "known_error": "On oxides and halides in our tests, it missed measured formation enthalpies by 0.07 eV per atom and volumes by 1% on average."}, "notes": ["A learned potential took the relaxation's first steps, and DFT finished it. No distortion of lower symmetry was looked for, except any that an order of spins or orbitals brings, so the crystal may be unstable against one.", "The values with spin–orbit coupling rest on a further run, with no atom moved. All the others leave it out.", "The hull is built from a list of measured and predicted phases of these elements, in the same method. Most of those were relaxed by a learned potential and then loosely by DFT, which in a few left the potential's cell as it was.", "The formation energy is relative to bcc Ra, grey Sn and O₂ molecules.", "Our list of phases has no other structure of this formula, so none was compared.", "Nearly all the compounds of Ra from which the hull is built are copies of like elements' compounds, so a missing competing phase is likelier than usual.", "Radium has no stable isotope, so this crystal is radioactive.", "The gap of an oxide of Zn, Cd, In or tetravalent Sn in r²SCAN is often half the real one."], "structure": {"cell": {"a": 4.181}, "sites": [["Ra", "1a", 0, 0, 0], ["Sn", "1b", 0.5, 0.5, 0.5], ["O", "3c", 0, 0.5, 0.5]], "relaxed_in": "r²SCAN", "before_relaxation": {"source": "a guess, made by putting other elements into another crystal's structure, with its cell estimated from like compounds, by learned potentials and a fit to DFT's volumes", "space_group": "Pm-3m", "cell": {"a": 4.229}, "sites": [["Ra", "1a", 0, 0, 0], ["Sn", "1b", 0.5, 0.5, 0.5], ["O", "3c", 0, 0.5, 0.5]]}}, "values": {"formation_energy_eV_per_atom": -2.365, "energy_above_hull_meV_per_atom": 0, "cohesive_energy_eV_per_atom": 5.01, "band_gap_eV": 1.11, "gap_is_direct": false, "least_direct_gap_eV": 1.35, "density_g_per_cm3": 8.93, "volume_Å3_per_atom": 14.61, "magnetic_order": "none", "formation_energy_with_spin_orbit_eV_per_atom": -2.358, "band_gap_with_spin_orbit_eV": 1.11, "least_direct_gap_with_spin_orbit_eV": 1.17, "dimensions_of_bonding": 3, "is_polar": false, "nearest_neighbours_Å": {"Sn–O": 2.09, "Ra–O": 2.96}, "neighbours": {"Ra": "12 O at 2.96 Å [RaO₁₂ cuboctahedron]", "Sn": "6 O at 2.09 Å [SnO₆ octahedron]", "O": "2 Sn at 2.09 Å (180° apart) and 4 Ra at 2.96 Å"}, "shortest_distances_of_other_pairs_Å": {"Ra–Sn": 3.62}, "lowest_mixture_of_other_formulas": [{"formula": "Ra4Sn3O10", "space_group": "I4/mmm", "share_of_atoms": 0.85, "formation_energy_eV_per_atom": -2.419, "structure_is_by_analogy": true}, {"formula": "SnO2", "space_group": "P4_2/mnm", "share_of_atoms": 0.15, "formation_energy_eV_per_atom": -1.869, "structure_is_from": "the Materials Project"}], "energy_above_that_mixture_meV_per_atom": -29}, "notes_on_the_results": {"notes": ["Through its 12 O, Ra shares faces with 6 Ra and 8 Sn, and corners with 12 Ra. Through its 6 O, Sn shares faces with 8 Ra, and corners with 6 Sn (Sn–O–Sn 180°).", "The relaxed crystal is itself among the listed phases, one built by analogy with a form of BaSnO₃.", "No moments survive from a start with parallel spins.", "The band gap is indirect, from R to Γ. The least direct gap lies at Γ."]}, "run_times": {"relaxation_and_ground_state": ["The learned potential PET-MAD, first guess at the structure, which DFT may not use (5 atoms): 9 s on 4 vCPUs (AMD EPYC).", "r²SCAN single point, 3 runs (5 atoms): from 3 s (5×5×5 k-mesh) to 11 s (128 k-points, spin-polarised) on 4 vCPUs (Intel Xeon), summing to 20 s.", "r²SCAN relaxation (5 atoms, 256 k-points, 5 steps): 16 s on 4 vCPUs (Intel Xeon).", "r²SCAN single point with band energies, 2 runs (5 atoms, 128 k-points): 4 s (bands at 4 k-points) and 6 s (bands at 49 k-points) on 4 vCPUs (Intel Xeon).", "r²SCAN+SOC single point with band energies (5 atoms, 5×5×5 k-mesh, bands at 8 k-points): 14 s on 4 vCPUs (Intel Xeon).", "Together these used 4.6 vCPU-minutes."]}}